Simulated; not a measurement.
{"step": "SiBr2Cl* → SiBrCl* + Br*", "face": "C49-TiSi₂(021)", "about": "Part of a network of reactions for the thermal atomic layer deposition of TiSi2 on itself. The slab was cut from the crystal at rev-vdW-DF2's lattice (a = 3.537, b = 13.585, c = 3.572 Å), and is 8.6 Å thick, with its lowest 56% of atoms held and Si outermost. In rev-vdW-DF2 it had the lowest surface energy, by only 0.1%, of 34 endings of 9 low-index faces that aren't polar, each in its smallest cell, at chemical potentials midway between those of the film's equilibria with its two neighbouring solids. In rev-vdW-DF2's tests of this slab with Cl, CO and an adatom, a finer k-mesh than the energies' moved an energy of adsorption by up to 0.010 eV (0.7%), a wider cell (where the site was the same) by 0.01 eV (0.8%), and more held layers by 0.04 eV (3.3%), where the percentages are of those energies' mean size. By rev-vdW-DF2's static energies this ending would take up more Si even at the film's Si-poor limit, so a lone fragment here binds to a face that would probably be partly covered. The solid TiSi2 of a cycle's reactions is the usual form, against which this one's static energy is -0.015 eV an atom in rev-vdW-DF2. The film is taken to be this form of the crystal, though it may grow in another, or be amorphous.", "method": "Plane-wave PAW DFT in our DFT code. rev-vdW-DF2 made the structures and vibrations, from starts that learned potentials proposed, and r²SCAN+rVV10, optB88-vdW and RPBE are single points on those structures. optB88-vdW is close kin to rev-vdW-DF2, so their agreement shows little, and RPBE has no dispersion, so it binds large fragments too weakly. A star marks what is adsorbed. Each fragment is alone in its cell on a clean face, where a film that grows is crowded and rough. Energies are electronic, with no zero-point energy unless they say so. The slab is Ti30Si60, with its lowest 50 atoms held, in a cell of 1.36 nm² by 25 Å, with a dipole correction. Its k-mesh is 2×2 shifted for structures and 3×3 for energies, which are extrapolated from a Gaussian smearing of 0.2 eV. Each energy had a search for lower electronic states. rev-vdW-DF2's also tested for a magnet, and the other methods have spin only where it found one. Wavenumbers are with the slab held still, so by the reduced mass the stretch of a bond to one of its atoms is too low, by up to about half where that atom is much the lighter. Reactants and products are each at their lowest found, and apart, from runs that aren't among those timed here. Atoms count as bonded within 1.22 times the sum of their covalent radii plus 0.1 Å, and hollows of different stacking aren't told apart.", "search": "The learned potential PET-MAD began 18 scans and 40 guesses with the bonds half made, and refined the lowest, which it also tried at 24 other places. Another learned potential climbed from 32 copies of the lowest tops. DFT tried 3 of the lowest paths, and a lower one may exist. Moves between sites and conformers are taken to be faster than the step. One calculator jumped between all these structures, which is the likely cause of any warning on its trajectory's energy.", "known_errors": ["Against 15 barriers of small molecules on Ru, Rh, Ir and NiAl, derived from measurements (three are those of functionals that match molecular beams, one of them RPBE), the mean absolute error was 0.41 eV (46% of the mean size) in rev-vdW-DF2, 0.50 (55%) in r²SCAN+rVV10, 0.35 (39%) in optB88-vdW and 0.16 (18%) in RPBE. On average rev-vdW-DF2 put the 7 from the gas 0.56 eV (77%) too low, the 5 splittings on the surface 0.29 eV (31%) too low and the 3 recombinations 0.28 eV (22%) too high. In rev-vdW-DF2, 29 differences between them of over 0.2 eV (0.87 on average) were 58% off, and 86% had the right sign. So rev-vdW-DF2 missed our pass mark (0.2 eV and 25%, with differences under 50% off and 85% right in sign). RPBE met it. Trends between faces are barely tested. No measured case had a halogen, a precursor or a large ligand, or was on Mo or a silicide.", "A random 162 steps were searched again on PET-MAD alone, about three times as hard and from another seed. In rev-vdW-DF2 its top was over 0.1 eV lower (about 14% of a typical barrier) in 24, and that much higher in 11. Only 10 of the lower ones were converged saddles that lead to the products, and those were at most 0.5 eV lower.", "As a test of the program alone, VASP made r²SCAN+rVV10 single points on the same structures for 1099 steps of smaller fragments without spin. Its barriers differed from our DFT code's by a mean 0.004 eV (0.6% of their mean size), and by at most 0.03."], "outcome": "The top is a saddle that was converged on DFT's forces, with a negative curvature along its mode. DFT relaxations from its two sides gave the structures before and after it. Those could stop at 0.05 eV/Å, so either may be a shelf and no true minimum.", "top_above_the_reactants_eV": {"rev-vdW-DF2": 0.4, "r²SCAN+rVV10": 0.45, "optB88-vdW": 0.47, "RPBE": 0.56, "range": "0.16 eV, 34% of their mean size (0.07 eV without RPBE)"}, "reaction_energy_eV": {"rev-vdW-DF2": -0.74, "r²SCAN+rVV10": -0.81, "optB88-vdW": -0.63, "RPBE": -0.62, "range": "0.19 eV, 27% of their mean size (0.18 eV without RPBE)", "signs": "agree"}, "rates": {"about": "By transition-state theory, at kT/h over the highest in free energy of the top and the two sides, with no tunnelling, diffusion or count of equivalent paths. Where two fragments meet, a constant is per site, and is to be multiplied by both coverages. The adsorbate's atoms vibrate harmonically on a rigid slab, with imaginary modes and those under 50 cm⁻¹ raised to that, which understates the entropy of what is loosely bound.", "°C": [200, 300, 400], "forward": {"rev-vdW-DF2_zero_point_change_to_the_top_eV": -0.02, "rev-vdW-DF2_prefactor_over_the_top_at_300_°C_per_s": "6.4e+12", "log10_rate_constant_per_s": {"rev-vdW-DF2": [8.7, 9.4, 10.0], "r²SCAN+rVV10": [8.2, 9.0, 9.6], "optB88-vdW": [8.0, 8.8, 9.4], "RPBE": [7.1, 8.1, 8.8], "range": [1.6, 1.3, 1.2], "range_without_RPBE": [0.7, 0.6, 0.6]}}, "backward": {"rev-vdW-DF2_zero_point_change_to_the_top_eV": -0.01, "rev-vdW-DF2_prefactor_over_the_top_at_300_°C_per_s": "8.0e+12", "log10_rate_constant_per_s": {"rev-vdW-DF2": [0.8, 2.9, 4.4], "r²SCAN+rVV10": [-0.4, 1.9, 3.6], "optB88-vdW": [1.2, 3.3, 4.7], "RPBE": [0.4, 2.6, 4.2], "range": [1.6, 1.4, 1.1], "range_without_RPBE": [1.6, 1.4, 1.1]}}}, "in_rev-vdW-DF2": {"apart": {"SiBr2Cl*": "Si to 1 Si", "Br*": "Br to 1 Si and 1 Ti", "SiBrCl*": "Si to 2 Si"}, "along_the_path": {"before": {"eV_against_the_top_on_the_structures_mesh": -0.13, "parting_Si2–Br4_Å": 2.53, "bonded": "Si to 1 Si; Br to 1 Si and 1 Ti"}, "top": {"eV_against_the_top_on_the_structures_mesh": 0.0, "parting_Si2–Br4_Å": 3.44, "bonded": "Si to 1 Si; Br to 1 Si and 1 Ti"}, "after": {"eV_against_the_top_on_the_structures_mesh": -1.12, "parting_Si2–Br4_Å": 5.4, "bonded": "Si to 2 Si; Br to 1 Si and 1 Ti"}}, "at_the_top": {"bonds_to_the_slab_Å": {"Si2–Si(s)": [2.25], "Br4–Si(s)": [2.37], "Br4–Ti(s)": [2.76]}, "own_bonds_Å": {"Cl1–Si2": 2.06, "Si2–Br3": 2.22}, "bader_charge_e": -0.85, "bader_charges_e": {"Cl1": -0.72, "Si2": 1.08, "Br3": -0.61, "Br4": -0.6}, "work_function_eV": {"clean": 4.95, "with_it": 4.66}, "d_band_centre_of_the_bonded_atoms_when_clean_eV": 1.01, "largest_move_of_a_slab_atom_Å": 0.34, "wavenumbers_cm-1": "88i 18 25 39 65 72 84 101 162 195 449 533", "structure_Å": "Cl1 0.00 0.00 2.80; Si2 -0.80 -1.57 1.73; Br3 -1.49 -3.09 3.19; Br4 2.34 -2.93 1.40; Si(s) -1.14 -1.66 -0.49; Ti(s) 3.30 -1.93 -0.98; Si(s) 1.47 -4.05 -0.49"}}, "run_times": ["a search for a fragment's poses with the learned potential PET-MAD (94 atoms): 434 s on 16 vCPUs (AMD EPYC).", "a search for a step's saddles with the learned potential PET-MAD (94 atoms): 1,038 s on 16 vCPUs (AMD EPYC).", "rev-vdW-DF2 search for a saddle and its ends in our DFT code, with the learned potential PET-MAD choosing the steps, 2 runs (94 atoms): 520 to 1,105 s each on 16 vCPUs (AMD EPYC, Intel Xeon).", "rev-vdW-DF2 relaxation of a slab in our DFT code (90 atoms): 52 s on 16 vCPUs (Intel Xeon).", "rev-vdW-DF2 single point on a slab in our DFT code, with a search for lower electronic states, 3 runs (90 to 94 atoms): 31 to 306 s each on 16 vCPUs (AMD EPYC, Intel Xeon).", "r²SCAN+rVV10 single point on a slab in our DFT code, with a search for lower electronic states, 2 runs (90 to 94 atoms): 119 to 224 s each on 16 vCPUs (AMD EPYC, Intel Xeon).", "optB88-vdW single point on a slab in our DFT code, with a search for lower electronic states, 2 runs (90 to 94 atoms): 33 to 47 s each on 16 vCPUs (AMD EPYC).", "RPBE single point on a slab in our DFT code, with a search for lower electronic states, 2 runs (90 to 94 atoms): 44 to 47 s each on 16 vCPUs (AMD EPYC, Intel Xeon).", "searches for saddles and their ends with a learned potential, and not DFT (94 atoms): 21 s on one shared H100.", "rev-vdW-DF2 force constants of an adsorbate by finite differences in our DFT code (94 atoms): 508 s on 16 vCPUs (Intel Xeon)."]}